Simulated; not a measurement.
{"formula": "Li2Ba2SbAs", "space_group": "P-6m2", "property": "point defect", "of": {"defect": "As vacancy"}, "method": {"name": "r²SCAN+rVV10 supercell at one k-point, searched from several starting structures in PBEsol, corrected for its size, and set against HSE06's band edges", "program": "VASP 6.6.1, with our DFT code for the band edges and the permittivity, and pydefect 0.10.1 for the correction", "known_error": "Seven anion vacancies' levels were 0.6 eV from measured ones on average; formation energies were 0.5 eV off for Schottky and Frenkel pairs, nearly all in halides, and a like calculation of neutral oxygen vacancies was 0.8 eV off."}, "notes": ["Charges from +3 to −1 were calculated, in a supercell of 48 atoms whose images lie 9.5 Å apart. There, at one mean-value k-point, away from Γ, VASP relaxed 14 defect structures with PBEsol, and then, with r²SCAN+rVV10, the best at each charge that the defect held. A relaxation stops, often at its first step in the second functional, once it is predicted to gain under 4 meV more in the first or 8 meV in the second, and that gain is counted. One that runs out of steps may have up to 50 meV left. The size correction (after Kumagai and Oba) uses a static permittivity of 17 to 29 by axis.", "The remaining notes are on the crystal's structure and ground state.", "Without spin–orbit coupling, a narrow gap in r²SCAN+rVV10 of a compound of Sb, Te, Hg or Tl can be too wide as well as too narrow.", "With spin–orbit coupling a gap in r²SCAN+rVV10 is usually too narrow, so it needn't be nearer the real one than the gap without."], "caution": "Some of these results are doubtful; see the notes after them.", "structure": {"cell": {"a": 4.76, "c": 8.955}, "sites": [["Li", "1a", 0, 0, 0], ["Li", "1d", "1/3", "2/3", 0.5], ["Ba", "2i", "2/3", "1/3", 0.2402], ["Sb", "1b", 0, 0, 0.5], ["As", "1c", "1/3", "2/3", 0]], "relaxed_in": "r²SCAN+rVV10", "starting_structure": "a calculated one from the Open Quantum Materials Database"}, "values": {"host_band_gap_eV": 1.34, "stable_charges": [2, 1, 0], "transition_levels": [{"charges": "+2/+1", "above_valence_band_eV": 0.45, "below_conduction_band_eV": 0.89}, {"charges": "+1/0", "above_valence_band_eV": 1.21, "below_conduction_band_eV": 0.13}], "formation_energy_with_fermi_level_at_valence_band_top_eV": {"+2": -0.7, "+1": -0.25, "0": 0.96, "-1": 2.53}, "formation_energy_with_fermi_level_in_mid_gap_eV": 0.42, "growth_for_these_energies": {"favours_the_defect": "most", "chemical_potentials_from_elements_at_0_K_eV": {"As": -3.57}, "in_equilibrium_with": ["the phases into which the crystal would decompose, in its place", "elemental Ba", "elemental Li", "solid LiBaAs (structure by analogy)"]}, "opposite_growth": {"chemical_potentials_from_elements_at_0_K_eV": {"As": -0.74}, "in_equilibrium_with": ["the phases into which the crystal would decompose, in its place", "solid LiBaAs (structure by analogy)", "solid Ba₅As₄ (structure by analogy)", "solid Li₄Ba₃As₄ from the Materials Project"], "adds_to_formation_energy_eV": 2.83}, "unpaired_electrons": {"+2": 1, "+1": 0, "0": 1}, "capture_of_a_carrier": {"charge_before": 2, "captures": "electron", "zero_phonon_line_eV": 0.89, "relaxation_energy_eV": 0.31, "mean_phonon_energy_meV": 23, "huang_rhys_factor": 13.3, "classical_barrier_to_nonradiative_capture_eV": 0.28, "emission_peak_if_radiative_eV": 0.59, "emission_width_at_300_K_eV": 0.31}}, "ground_state": {"method": "r²SCAN+rVV10", "program": "our DFT code", "energy_above_hull_meV_per_atom": 14, "magnetic_order": "none"}, "notes_on_the_results": {"notes": ["Aligned by the mean electrostatic potential, HSE06's valence-band top lies 0.20 eV below r²SCAN+rVV10's, and its conduction-band bottom 0.12 eV above r²SCAN+rVV10's, whose gap is 1.03 eV with the supercell's settings. These values leave out spin–orbit coupling, which narrows the ground state's gap by 0.16 eV. Unless it is said below, a deep level stays put while those edges move, so its depth changes by that edge's shift.", "No negative state was found to be stable in the gap (though the crossing (0/−1) lies only 0.22 eV inside the conduction band).", "At a charge of +2, with one unpaired electron, its 3 nearest Li (at first 2.75 Å away) move about 0.4 Å outwards. At a charge of +1, its 3 nearest Li (at first 2.75 Å away) move about 0.2 Å outwards. At a charge of 0, with one unpaired electron and 65% of the atoms' spin on two Ba and three Li, its 3 nearest Li (at first 2.75 Å away) move about 0.25 Å outwards.", "These energies put the crystal 14 meV per atom above its competing phases of other formulas, which is within the functional's error, so it is taken as level with them, which narrows the chemical potentials' range or fixes them.", "At a charge of +2 the defect can capture an electron from the conduction-band bottom, which frees 0.89 eV. The atoms then move, by 2.5 amu^½ Å in mass-weighted distance, and give 0.31 eV to phonons, so the emission peaks at 0.59 eV. Of that relaxation, 0.14 eV is the correction for the cell's size, mostly for the ions' polarisation beyond it. The motion and its forces are only those within the cell. By the forces that set off that motion, the phonons' mean energy is 23 meV, and so the Huang–Rhys factor is 13. That makes the band 0.20 eV wide at half its height in the cold, and 0.31 eV at 300 K. The two states' parabolas cross 0.28 eV up, which is the classical barrier to capture without light. Any error in HSE06's gap passes into these energies. Stiff modes rule the phonons' mean energy, so the Huang–Rhys factor is a lower bound. In our tests in GaN, this method's emission peaks were 0.15 to 0.9 eV too low.", "These numbers aren't settled, and are only for information. With the Fermi level at the valence-band top, the formation energy came out at 0.14 eV at a charge of +3.", "With the Fermi level less than 0.35 eV above the valence-band top its energy is below zero, so it would form until it had pushed the Fermi level back.", "At a charge of −1, where it isn't stable, the last carriers may be the band's own, which only so small a cell holds near the defect."]}, "run_times": {"this_property": ["Our DFT code, r²SCAN single point, 2 runs (6 atoms): 8 s (75 k-points) and 16 s (320 k-points) on 4 vCPUs (Intel Xeon).", "Our DFT code, r²SCAN single point with band energies, 3 runs (6 atoms): from 9 s (75 k-points, bands at 18 k-points) to 17 s (75 k-points, bands at 56 k-points) on 4 vCPUs (Intel Xeon), summing to 39 s.", "Our DFT code, HSE06 single point with band energies (6 atoms, 108 k-points, bands at 1 k-point): 53 s on 16 vCPUs (Intel Xeon).", "Our DFT code, r²SCAN DFPT Γ-point phonons, permittivity and Born charges with their ground state (6 atoms, 196 k-points, further k-points of its own for the field's response): 49 s on 16 vCPUs (Intel Xeon).", "pydefect, finite-size charge corrections, 17 runs: 1 to 4 s each on 4 vCPUs, summing to 37 s.", "Its runs, timed or not, include those on the perfect crystal, and any on an element, but not those behind its hull of competing phases."]}}